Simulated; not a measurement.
{"formula": "KCuMnSe3", "space_group": "P2_1/m", "property": "plasma frequency and Fermi velocity", "method": {"name": "r²SCAN", "program": "The DFT code and BoltzTraP2 26.3.1", "known_error": "In our tests on 28 metals, its plasma frequencies missed the measured ones by 13% in the median and were mostly too high, most of all in the magnets Fe and FeSn, at 1.7 and 2.6 times the measured."}, "notes": ["BoltzTraP2 interpolated the bands from 548 irreducible k-points. The sums over the Fermi surface are at 300 K, without spin–orbit coupling. The plasma frequency is Drude's, unscreened. All electrons are taken to have one mean free path λ, which isn't calculated. Correlations that make electrons heavier are left out.", "These are the figures of the magnetic order that is given, and can change much with that order.", "The remaining notes are on the crystal's structure and ground state.", "Without a U, r²SCAN can turn an insulating sulfide or selenide with moments into a metal, as r²SCAN did GaV₄S₈ in our tests, though most such metals had no gap in HSE06 either.", "r²SCAN can give a metal moments that are too large, or that the real one lacks, and can choose the wrong order."], "values": {"plasma_frequency_eV": 1.7, "rms_fermi_velocity_1e5_m_per_s": 2.67, "resistivity_times_mean_free_path_1e-16_ohm_m2": 51.0, "lowest_plasma_frequency_eV": 0.52, "highest_plasma_frequency_eV": 2.43, "resistivity_times_mean_free_path_along_best_axis_1e-16_ohm_m2": 25.7, "resistivity_times_mean_free_path_along_worst_axis_1e-16_ohm_m2": 321, "spin_polarisation_of_current_percent": 59}, "structure": {"cell": {"a": 8.513, "b": 3.793, "c": 9.29, "beta": 111.2}, "sites": [["K", "2e", 0.222, 0.25, 0.261], ["Cu", "2e", 0.0726, 0.25, 0.5946], ["Mn", "2e", 0.6786, 0.25, 0.1494], ["Se", "2e", 0.1277, 0.25, 0.869], ["Se", "2e", 0.5278, 0.25, 0.8603], ["Se", "2e", 0.7673, 0.25, 0.4412]], "relaxed_in": "r²SCAN", "starting_structure": "a calculated one from the Alexandria database"}, "ground_state": {"method": "r²SCAN", "program": "dft", "energy_above_hull_meV_per_atom": 17, "magnetic_order": "ferromagnetic"}, "notes_on_the_results": {"notes": ["The plasma frequency is 2.43 eV along b, 1.58 at 3° from [101] and 0.52 at 2° from [10−1], with a root mean square of 1.70.", "The resistivity times λ is 25.7 × 10⁻¹⁶ Ω m² along b, 59.6 at 5° from [101] and 321 along [10−1], with a harmonic mean of 51.0.", "The mean plasma frequency is 1.52 eV for the majority spin and 0.77 eV for the minority spin, which add in squares. In these sums the two spins have 0.31 and 0.05 states per eV and atom, with root-mean-square velocities of 2.56 and 3.22 × 10⁵ m/s. With one relaxation time, the current's spin polarisation is 59%, in favour of the majority spin."]}, "run_times": {"this_property": ["r²SCAN single point with band energies, 6 runs (12 atoms, 432 k-points, spin-polarised): from 60 s (bands at 80 k-points) to 2.0 min (bands at 320 k-points) on 16 vCPUs, summing to 8.6 min.", "BoltzTraP2, band interpolation and Boltzmann transport, 3 runs (12 atoms, 10 bands): from 3 s (80 irreducible k-points) to 3 s (548 irreducible k-points) on 4 vCPUs, summing to 9 s.", "Together these used 2.3 vCPU-hours."]}}